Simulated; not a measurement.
{"formula": "CdZrF6", "space_group": "Fm-3m", "property": "lattice thermal conductivity", "of": {"temperature_K": 300}, "method": {"name": "harmonic phonons by finite displacements in r²SCAN", "program": "Our DFT code for the forces and phonopy 4.13 for the interpolation, with our own scripts for the force constants and sums", "known_error": "In our tests of r²SCAN, 11 of 136 crystals with a measured structure had an imaginary mode, and in 7 crystals whose lowest mode was at 20i to 73i cm⁻¹, VASP's lay within 9 cm⁻¹ of it."}, "notes": ["The remaining notes are on the crystal's structure and ground state.", "The gap of a halide in r²SCAN is typically 25 to 35% too narrow, by our tests."], "caution": "Some of these results are doubtful; see the notes after them.", "values": {"conductivity_W_per_m_K": null}, "structure": {"cell": {"a": 8.463}, "sites": [["Cd", "4a", 0, 0, 0], ["Zr", "4b", 0.5, 0.5, 0.5], ["F", "24e", 0.2621, 0, 0]], "relaxed_in": "r²SCAN", "starting_structure": "a calculated one from the Open Quantum Materials Database"}, "ground_state": {"method": "r²SCAN", "program": "our DFT code", "energy_above_hull_meV_per_atom": 37, "magnetic_order": "none"}, "notes_on_the_results": {"notes": ["No conductivity was calculated, since the Boltzmann equation needs every phonon to be real.", "There are imaginary modes at 3 of the 8 wavevectors that were calculated. The lowest calculated mode is 19i cm⁻¹ at Γ. It has 100% of its kinetic energy on F. F moves furthest. So the crystal would probably distort at 0 K, unless zero-point motion prevents it. Heat can make such a structure stable, which harmonic phonons can't show."]}, "run_times": {"this_property": ["Our DFT code, r²SCAN single point, 12 runs: from 6 s (8 atoms, 4×4×4 k-mesh) to 20 s (16 atoms, 32 k-points) on 4 vCPUs (AMD EPYC), summing to 2.9 min.", "Our DFT code, r²SCAN single point, 20 runs (32 atoms, 16 k-points): 9 to 18 s each on 16 vCPUs (AMD EPYC), summing to 4.1 min.", "Our DFT code, r²SCAN DFPT permittivity and Born charges with their ground state (8 atoms, 4×4×4 k-mesh, further k-points of its own for the field's response): 12 s on 4 vCPUs (AMD EPYC).", "phonopy, phonon spectrum and thermal properties from given force constants (8 atoms): 3 s on 4 vCPUs (AMD EPYC).", "phonopy, phonon density of states from given force constants (8 atoms): 4 s on 4 vCPUs (AMD EPYC).", "Together these used 78 vCPU-minutes."]}}